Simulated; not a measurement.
{"material": "Sr₀.₅Pb₀.₅Hf₀.₇₅Ge₀.₂₅O₃/SrZr₀.₂₅Sn₀.₇₅O₃ on Sr₀.₅Pb₀.₅Hf₀.₇₅Ge₀.₂₅O₃(001)", "family": "junctions of perovskite oxides", "design": {"substrate": "Sr0.5Pb0.5Hf0.75Ge0.25O3", "face": "001", "first": "Sr0.5Pb0.5Hf0.75Ge0.25O3", "second": "SrZr0.25Sn0.75O3"}, "junction": "Sr₀.₅Pb₀.₅Hf₀.₇₅Ge₀.₂₅O₃/SrZr₀.₂₅Sn₀.₇₅O₃ on Sr₀.₅Pb₀.₅Hf₀.₇₅Ge₀.₂₅O₃(001)", "structure": "perovskite", "substrate": "Sr₀.₅Pb₀.₅Hf₀.₇₅Ge₀.₂₅O₃", "face": "(001)", "method": {"program": "dft", "version": "0.2.0 for most permittivities and relaxations of superlattices", "settings": "PAW at 520 eV. Each layer is relaxed in r²SCAN as a strained bulk crystal. Its band edges are those of a dielectric-dependent hybrid, which is PBE0 with its share of exact exchange set once to the inverse of the layer's electronic permittivity in r²SCAN. r²SCAN adds the shifts from a finer k-mesh and from spin–orbit coupling. The potentials at the atoms of an r²SCAN superlattice line up the two layers, whose middles are held while the interfaces relax, and the barriers are the mean of its two interfaces'."}, "check_against_measurements": {"summary": "The barrier for holes was compared with five measured junctions (Schafranek et al., 2011; Treske et al., 2015; Baniecki et al., 2017; Kim et al., 2019; Hoffmann et al., 2026), which are too few for a verdict. Two of the five are photoemission values that their authors think 0.3 and 0.4 eV too small, and two more junctions were left out since laboratories disagree. Its mean error was 0.58 eV in a value, more than the measured values' mean size of 0.34 eV, and 0.43 eV in a change between two junctions, which beats predicting no change (0.73 eV) only through one of the five. Two barriers calculated as 1.1 eV were measured as 0.16 and 0.30 eV, and one calculated as −0.54 eV as 0.15 eV. HSE06, which hadn't been chosen beforehand, did better on the same five, with 0.37 eV in a value and 0.16 eV in a change. The barrier for electrons did worse than predicting no change, with a mean error of 1.2 eV on six junctions, whose values were derived from valence offsets and gaps, or from tunnelling fits that their authors call underestimates (Kim et al., 2017 and 2019; Cho et al., 2021). Alloys and the gaps are unchecked.", "properties": {"barrier for holes": {"bar": "missed, with too few cases, an error in a change of 0.43 eV, against a bar of 0.35 and 0.73 for predicting no change, and an error in a value of 0.58 eV, against a bar of 0.17", "least_change_taken_as_resolved": "0.75 eV"}}, "failed": {"barrier for electrons": "an error in a change of 0.83 eV, against a bar of 0.13 and 0.27 for predicting no change"}}, "warnings": "An alloy is one small ordered cell, the interfaces are undoped, and the atoms don't vibrate. Whether a layer could be grown, or would relax its strain, separate or take another structure, is untested. Each bulk layer keeps a centre of inversion, so a ferroelectric is calculated unpolarised. The superlattice's free planes can polarise. In five junctions with a titanate, barring their moves in the plane changed the r²SCAN line-up by up to 0.05 eV. Relaxed in the DFT code's r²SCAN, eleven alloys' lattice constants lay from 0.1% below to 0.8% above the interpolated ones, so an alloy's strains can be out by that much. Two B cations in equal amounts are in rock-salt order, whose gap may be far from a random alloy's. The layers share an AO plane at one interface and a BO₂ plane at the other, and the barriers are the mean of the two. Those planes leave no charge even where the cations' valences differ, so any electron gas is left out.", "definitions": "The barrier for electrons is the second layer's conduction edge less the first's, and that for holes is the first's valence edge less the second's. Of the four methods, the last is the result, and the only one that the check against measurements speaks of. The substrate only sets the lattice in the plane. Strain is positive under tension, against a lattice that in an alloy is interpolated linearly between calculated ones.", "barriers_from_the_first_layer_into_the_second_eV": {"r²SCAN": {"electrons": -0.702, "holes": 0.674}, "HSE06": {"electrons": -0.683, "holes": 0.991}, "dielectric-dependent hybrid": {"electrons": -0.552, "holes": 1.252}, "that hybrid with spin–orbit coupling": {"electrons": -0.036, "holes": 1.259}}, "calculated_alignment": "between straddling and staggered, as one barrier is under 0.1 eV", "layers": [{"material": "Sr₀.₅Pb₀.₅Hf₀.₇₅Ge₀.₂₅O₃", "is_an_ordered_model_of_an_alloy": true, "strains_along_the_cell_vectors_in_the_plane_percent": [0.0, 0.0], "principal_strains_in_the_plane_percent": [0.0, 0.0], "strain_along_the_growth_percent": 0.64, "mean_bonds_A": {"Hf–O": 2.077, "Ge–O": 1.938}, "mean_B_O_B_angles_degrees": {"in the plane": 163.2, "across the plane": 167.6}, "electronic_permittivity_r2scan": 4.88, "share_of_exact_exchange": 0.205, "orbitals_of_the_edges_r2scan": {"valence": {"O 2p": 0.766, "Pb 6s": 0.227}, "conduction": {"O 2s": 0.111, "O 2p": 0.124, "Hf 5s": 0.006, "Hf 6s": 0.011, "Hf 5d": 0.092, "Ge 4p": 0.01, "Sr 5s": 0.054, "Pb 6p": 0.587}}, "gap_eV": {"r²SCAN": 3.749, "HSE06": 4.375, "dielectric-dependent hybrid": 4.744, "that hybrid with spin–orbit coupling": 4.226}, "structure_before_relaxing_A": {"symbols": ["O", "O", "O", "O", "O", "O", "O", "O", "O", "O", "O", "O", "Hf", "Hf", "Hf", "Ge", "Sr", "Pb", "Sr", "Pb"], "cell": [[5.699, 0.0, 0.0], [0.0, 5.699, 0.0], [0.0, 0.0, 8.059]], "positions": [[1.282275, 1.567225, -0.20149], [4.131775, 1.282275, 0.20149], [1.567225, 4.416725, -0.20149], [4.416725, 4.131775, 0.20149], [0.284929, 0.0, 2.01475], [2.564571, 2.8495, 2.01475], [1.282275, 1.567225, 4.23099], [4.131775, 1.282275, 3.82801], [1.567225, 4.416725, 4.23099], [4.416725, 4.131775, 3.82801], [-0.284929, 0.0, 6.04425], [3.134429, 2.8495, 6.04425], [0.0, 0.0, 0.0], [2.8495, 2.8495, 0.0], [0.0, 0.0, 4.0295], [2.8495, 2.8495, 4.0295], [2.8495, 0.0, 2.01475], [0.0, 2.8495, 2.01475], [2.8495, 0.0, 6.04425], [0.0, 2.8495, 6.04425]]}, "structure_after_relaxing_A": {"symbols": ["O", "O", "O", "O", "O", "O", "O", "O", "O", "O", "O", "O", "Hf", "Hf", "Hf", "Ge", "Sr", "Pb", "Sr", "Pb"], "cell": [[5.699, 0.0, 0.0], [0.0, 5.699, 0.0], [-0.00878, -0.018049, 8.110929]], "positions": [[1.12322, 1.705281, 7.93519], [3.952438, 1.10942, 0.097769], [1.737782, 4.571531, 8.01316], [4.567, 3.975669, 0.175739], [0.215403, 0.070046, 2.037319], [2.639353, 2.812657, 2.122894], [1.523767, 1.433137, 4.220256], [4.206566, 1.473526, 3.949221], [1.483654, 4.207425, 4.161709], [4.166453, 4.247814, 3.890674], [5.474817, -0.088095, 6.07361], [3.050866, 2.868294, 5.988035], [-0.0, -0.0, -0.0], [2.8495, 2.8495, -0.0], [-0.00439, -0.009025, 4.055465], [2.84511, 2.840475, 4.055465], [2.834579, -0.03029, 2.107077], [0.04203, 2.80807, 2.097581], [2.85564, 0.01224, 6.003853], [-0.050811, 2.872881, 6.013349]]}}, {"material": "SrZr₀.₂₅Sn₀.₇₅O₃", "is_an_ordered_model_of_an_alloy": true, "strains_along_the_cell_vectors_in_the_plane_percent": [-0.8, -0.8], "principal_strains_in_the_plane_percent": [-0.8, -0.8], "strain_along_the_growth_percent": 0.6, "mean_bonds_A": {"Zr–O": 2.079, "Sn–O": 2.056}, "mean_B_O_B_angles_degrees": {"in the plane": 157.5, "across the plane": 159.5}, "electronic_permittivity_r2scan": 3.97, "share_of_exact_exchange": 0.252, "orbitals_of_the_edges_r2scan": {"valence": {"O 2p": 0.992, "Sr 4p": 0.005}, "conduction": {"O 2s": 0.233, "O 2p": 0.2, "Zr 5s": 0.027, "Zr 4d": 0.008, "Sn 5s": 0.405, "Sr 4s": 0.009, "Sr 5s": 0.114}}, "gap_eV": {"r²SCAN": 3.721, "HSE06": 4.682, "dielectric-dependent hybrid": 5.443, "that hybrid with spin–orbit coupling": 5.448}, "structure_before_relaxing_A": {"symbols": ["O", "O", "O", "O", "O", "O", "O", "O", "O", "O", "O", "O", "Zr", "Sn", "Sn", "Sn", "Sr", "Sr", "Sr", "Sr"], "cell": [[5.699, 0.0, 0.0], [0.0, 5.699, 0.0], [0.0, 0.0, 8.164286]], "positions": [[1.282275, 1.567225, -0.204099], [4.131775, 1.282275, 0.204099], [1.567225, 4.416725, -0.204099], [4.416725, 4.131775, 0.204099], [0.284962, 0.0, 2.041071], [2.564538, 2.8495, 2.041071], [1.282275, 1.567225, 4.286241], [4.131775, 1.282275, 3.878044], [1.567225, 4.416725, 4.286241], [4.416725, 4.131775, 3.878044], [-0.284962, 0.0, 6.123214], [3.134462, 2.8495, 6.123214], [0.0, 0.0, 0.0], [2.8495, 2.8495, 0.0], [0.0, 0.0, 4.082143], [2.8495, 2.8495, 4.082143], [2.8495, 0.0, 2.041071], [0.0, 2.8495, 2.041071], [2.8495, 0.0, 6.123214], [0.0, 2.8495, 6.123214]]}, "structure_after_relaxing_A": {"symbols": ["O", "O", "O", "O", "O", "O", "O", "O", "O", "O", "O", "O", "Zr", "Sn", "Sn", "Sn", "Sr", "Sr", "Sr", "Sr"], "cell": [[5.699, 0.0, 0.0], [0.0, 5.699, 0.0], [-0.002942, 0.019987, 8.174139]], "positions": [[1.219328, 1.670831, 7.911472], [4.044435, 1.219597, 0.262782], [1.651622, 4.49939, 7.911357], [4.47673, 4.048156, 0.262667], [0.346714, 0.069205, 2.064323], [2.471943, 2.933565, 2.053491], [1.227164, 1.631732, 4.371306], [4.073777, 1.239358, 3.796932], [1.62228, 4.479629, 4.377207], [4.468893, 4.087255, 3.802833], [5.349343, -0.049218, 6.109816], [3.224114, 2.785422, 6.120648], [-0.0, 0.0, 0.0], [2.8495, 2.8495, -0.0], [-0.001471, 0.009994, 4.08707], [2.848029, 2.859494, 4.08707], [2.871831, -0.148458, 2.059038], [-0.035441, 2.709782, 2.062272], [2.824227, 0.168445, 6.115102], [0.032499, 3.009206, 6.111867]]}}], "superlattice": {"thicknesses_A": {"Sr₀.₅Pb₀.₅Hf₀.₇₅Ge₀.₂₅O₃": 22.3, "SrZr₀.₂₅Sn₀.₇₅O₃": 26.6}, "atoms_held": [1, 3, 6, 8, 11, 14, 17, 20, 23, 26, 29, 31, 34, 36, 39, 42, 45, 48, 51, 53, 56, 59, 63, 66, 70, 73, 76, 79, 82, 85, 89, 92, 95, 98, 102, 105, 108, 111, 115, 118], "structure_before_relaxing_A": {"symbols": ["O", "O", "O", "O", "O", "O", "O", "O", "O", "O", "O", "O", "O", "O", "O", "O", "O", "O", "O", "O", "O", "O", "O", "O", "O", "O", "O", "O", "O", "O", "O", "O", "O", "Hf", "Hf", "Hf", "Hf", "Hf", "Hf", "Hf", "Hf", "Ge", "Ge", "Ge", "Sr", "Sr", "Sr", "Pb", "Pb", "Pb", "Sr", "Sr", "Pb", "Pb", "Pb", "O", "O", "O", "O", "O", "O", "O", "O", "O", "O", "O", "O", "O", "O", "O", "O", "O", "O", "O", "O", "O", "O", "O", "O", "O", "O", "O", "O", "O", "O", "O", "O", "O", "O", "O", "O", "O", "O", "O", "Zr", "Zr", "Zr", "Sn", "Sn", "Sn", "Sn", "Sn", "Sn", "Sn", "Sn", "Sn", "Sn", "Sr", "Sr", "Sr", "Sr", "Sr", "Sr", "Sr", "Sr", "Sr", "Sr", "Sr", "Sr", "Sr"], "cell": [[5.699, 0.0, 0.0], [0.0, 5.699, 0.0], [-0.033706, 0.015323, 48.871006]], "positions": [[1.098294, 1.738653, 48.695267], [1.12322, 1.705281, 7.93519], [1.11444, 1.687232, 16.046119], [3.943658, 1.091371, 8.208698], [3.934878, 1.073322, 16.319627], [1.712856, 4.604903, 48.773237], [1.737782, 4.571531, 8.01316], [1.729002, 4.553482, 16.124089], [4.55822, 3.95762, 8.286668], [4.54944, 3.939571, 16.397597], [0.215403, 0.070046, 2.037319], [0.206623, 0.051997, 10.148248], [0.197843, 0.033948, 18.259177], [2.639353, 2.812657, 2.122894], [2.630573, 2.794608, 10.233823], [2.621793, 2.776559, 18.344752], [1.523767, 1.433137, 4.220256], [1.514987, 1.415088, 12.331185], [1.506207, 1.397039, 20.442114], [4.206566, 1.473526, 3.949221], [4.197786, 1.455477, 12.06015], [4.189006, 1.437428, 20.171079], [1.483654, 4.207425, 4.161709], [1.474874, 4.189376, 12.272638], [1.466094, 4.171327, 20.383567], [4.166453, 4.247814, 3.890674], [4.157673, 4.229765, 12.001603], [4.148893, 4.211716, 20.112532], [5.474817, 5.610905, 6.07361], [5.466037, 5.592856, 14.184539], [3.050866, 2.868294, 5.988035], [3.042086, 2.850245, 14.098964], [3.033306, 2.832196, 22.209893], [0.0, 0.0, -0.0], [5.69022, 5.680951, 8.110929], [5.68144, 5.662902, 16.221858], [2.84072, 2.831451, 8.110929], [2.83194, 2.813402, 16.221858], [5.69461, 5.689975, 4.055465], [5.68583, 5.671926, 12.166394], [5.67705, 5.653877, 20.277323], [2.84511, 2.840475, 4.055465], [2.83633, 2.822426, 12.166394], [2.82755, 2.804377, 20.277323], [2.834579, 5.66871, 2.107077], [2.825799, 5.650661, 10.218006], [2.817019, 5.632612, 18.328935], [0.04203, 2.80807, 2.097581], [0.03325, 2.790021, 10.20851], [0.02447, 2.771972, 18.319439], [2.85564, 0.01224, 6.003853], [2.84686, 5.693191, 14.114782], [5.648189, 2.872881, 6.013349], [5.639409, 2.854832, 14.124278], [5.630629, 2.836783, 22.235207], [1.19739, 1.606206, 24.085922], [1.194448, 1.626193, 32.260061], [1.191506, 1.64618, 40.4342], [4.019555, 1.174959, 24.611371], [4.016613, 1.194946, 32.78551], [4.013671, 1.214933, 40.959649], [4.044435, 1.219597, 0.262782], [1.629684, 4.434765, 24.085807], [1.626742, 4.454752, 32.259946], [1.6238, 4.474739, 40.434085], [4.45185, 4.003518, 24.611256], [4.448908, 4.023505, 32.785395], [4.445966, 4.043492, 40.959534], [4.47673, 4.048156, 0.262667], [0.321834, 0.024567, 26.412912], [0.318892, 0.044554, 34.587051], [0.31595, 0.064541, 42.76119], [2.447063, 2.888927, 26.40208], [2.444121, 2.908914, 34.576219], [2.441179, 2.928901, 42.750358], [1.202284, 1.587094, 28.719895], [1.199342, 1.607081, 36.894034], [1.1964, 1.627068, 45.068173], [4.048897, 1.19472, 28.145521], [4.045955, 1.214707, 36.31966], [4.043013, 1.234694, 44.493799], [1.5974, 4.434991, 28.725796], [1.594458, 4.454978, 36.899935], [1.591516, 4.474965, 45.074074], [4.444013, 4.042617, 28.151422], [4.441071, 4.062604, 36.325561], [4.438129, 4.082591, 44.4997], [5.327405, 5.585157, 22.284266], [5.324463, 5.605144, 30.458405], [5.321521, 5.625131, 38.632544], [5.318579, 5.645118, 46.806683], [3.199234, 2.740784, 30.469237], [3.196292, 2.760771, 38.643376], [3.19335, 2.780758, 46.817515], [5.67412, 5.654362, 24.348589], [5.671178, 5.674349, 32.522728], [5.668236, 5.694336, 40.696867], [2.82462, 2.804862, 24.348589], [2.821678, 2.824849, 32.522728], [2.818736, 2.844836, 40.696867], [2.8495, 2.8495, -0.0], [5.672649, 5.664356, 28.435659], [5.669707, 5.684343, 36.609798], [5.666765, 5.70433, 44.783937], [2.823149, 2.814856, 28.435659], [2.820207, 2.834843, 36.609798], [2.817265, 2.85483, 44.783937], [2.846951, 5.505904, 26.407627], [2.844009, 5.525891, 34.581766], [2.841067, 5.545878, 42.755905], [5.638679, 2.665144, 26.410861], [5.635737, 2.685131, 34.585], [5.632795, 2.705118, 42.759139], [2.802289, 0.10382, 22.289552], [2.799347, 0.123807, 30.463691], [2.796405, 0.143794, 38.63783], [2.793463, 0.163781, 46.811969], [0.007619, 2.964568, 30.460456], [0.004677, 2.984555, 38.634595], [0.001735, 3.004542, 46.808734]]}, "structure_after_relaxing_A": {"symbols": ["O", "O", "O", "O", "O", "O", "O", "O", "O", "O", "O", "O", "O", "O", "O", "O", "O", "O", "O", "O", "O", "O", "O", "O", "O", "O", "O", "O", "O", "O", "O", "O", "O", "Hf", "Hf", "Hf", "Hf", "Hf", "Hf", "Hf", "Hf", "Ge", "Ge", "Ge", "Sr", "Sr", "Sr", "Pb", "Pb", "Pb", "Sr", "Sr", "Pb", "Pb", "Pb", "O", "O", "O", "O", "O", "O", "O", "O", "O", "O", "O", "O", "O", "O", "O", "O", "O", "O", "O", "O", "O", "O", "O", "O", "O", "O", "O", "O", "O", "O", "O", "O", "O", "O", "O", "O", "O", "O", "O", "Zr", "Zr", "Zr", "Sn", "Sn", "Sn", "Sn", "Sn", "Sn", "Sn", "Sn", "Sn", "Sn", "Sr", "Sr", "Sr", "Sr", "Sr", "Sr", "Sr", "Sr", "Sr", "Sr", "Sr", "Sr", "Sr"], "cell": [[5.699, 0.0, 0.0], [0.0, 5.699, 0.0], [-0.033706, 0.015323, 48.871006]], "positions": [[1.196128, 1.649764, 48.641693], [1.12322, 1.705281, 7.93519], [1.114018, 1.686358, 16.044544], [3.943658, 1.091371, 8.208698], [3.942433, 1.079902, 16.33137], [1.612181, 4.487697, 48.659911], [1.737782, 4.571531, 8.01316], [1.729161, 4.554813, 16.114922], [4.55822, 3.95762, 8.286668], [4.540023, 3.948221, 16.400406], [0.263045, -0.084019, 2.030368], [0.206623, 0.051997, 10.148248], [0.22003, 0.070546, 18.264843], [2.561802, 2.874116, 2.136396], [2.630573, 2.794608, 10.233823], [2.606954, 2.798727, 18.344945], [1.513398, 1.441704, 4.216773], [1.514987, 1.415088, 12.331185], [1.488325, 1.419661, 20.447199], [4.179758, 1.453804, 3.916987], [4.197786, 1.455477, 12.06015], [4.185195, 1.425051, 20.105294], [1.48823, 4.218365, 4.216337], [1.474874, 4.189376, 12.272638], [1.499138, 4.193592, 20.420244], [4.184051, 4.227399, 3.880658], [4.157673, 4.229765, 12.001603], [4.161736, 4.201877, 20.120035], [5.462199, 5.577225, 6.067981], [5.466037, 5.592856, 14.184539], [3.062943, 2.853943, 5.987687], [3.042086, 2.850245, 14.098964], [3.113531, 2.75865, 22.197413], [-0.011668, 0.028794, -0.016148], [5.69022, 5.680951, 8.110929], [5.68394, 5.648939, 16.223613], [2.84072, 2.831451, 8.110929], [2.83133, 2.812316, 16.223076], [5.698046, 5.740164, 4.047603], [5.68583, 5.671926, 12.166394], [5.677749, 5.591413, 20.282044], [2.833146, 2.853522, 4.059711], [2.83633, 2.822426, 12.166394], [2.841119, 2.789151, 20.272733], [2.832873, 5.648733, 2.102238], [2.825799, 5.650661, 10.218006], [2.824298, 5.611576, 18.3259], [0.010153, 2.947862, 2.110368], [0.03325, 2.790021, 10.20851], [0.028538, 2.684727, 18.314787], [2.852819, 0.028617, 6.005734], [2.84686, 5.693191, 14.114782], [5.644263, 2.936742, 6.01617], [5.639409, 2.854832, 14.124278], [5.66121, 2.676434, 22.219141], [1.176284, 1.628031, 24.12866], [1.194448, 1.626193, 32.260061], [1.19069, 1.646598, 40.437248], [4.011283, 1.169036, 24.557107], [4.016613, 1.194946, 32.78551], [4.01213, 1.212543, 40.961285], [4.009155, 1.174289, 0.212614], [1.686993, 4.484032, 24.12448], [1.626742, 4.454752, 32.259946], [1.624912, 4.474945, 40.438315], [4.449617, 3.996502, 24.573472], [4.448908, 4.023505, 32.785395], [4.447577, 4.041418, 40.96201], [4.48762, 4.039878, 0.216769], [0.30256, 0.019129, 26.413148], [0.318892, 0.044554, 34.587051], [0.311978, 0.064207, 42.764251], [2.466285, 2.880986, 26.388178], [2.444121, 2.908914, 34.576219], [2.446654, 2.925875, 42.756744], [1.197016, 1.589055, 28.707299], [1.199342, 1.607081, 36.894034], [1.18871, 1.631543, 45.071752], [4.044536, 1.186989, 28.14709], [4.045955, 1.214707, 36.31966], [4.037477, 1.226857, 44.511661], [1.602082, 4.438055, 28.715361], [1.594458, 4.454978, 36.899935], [1.595308, 4.478391, 45.073073], [4.45152, 4.033472, 28.149868], [4.441071, 4.062604, 36.325561], [4.443067, 4.076602, 44.517434], [5.408567, 5.755949, 22.295562], [5.325971, 5.603768, 30.458525], [5.321521, 5.625131, 38.632544], [5.340285, 5.643557, 46.814093], [3.194969, 2.740041, 30.465421], [3.196292, 2.760771, 38.643376], [3.171291, 2.788068, 46.832098], [5.687063, 5.614233, 24.358937], [5.671178, 5.674349, 32.522728], [5.667684, 5.694116, 40.698161], [2.816609, 2.799492, 24.312863], [2.821678, 2.824849, 32.522728], [2.819243, 2.844014, 40.699998], [2.856148, 2.847567, 0.029198], [5.669833, 5.660339, 28.437729], [5.669707, 5.684343, 36.609798], [5.669214, 5.703485, 44.787413], [2.823871, 2.813472, 28.426147], [2.820207, 2.834843, 36.609798], [2.815498, 2.852202, 44.795146], [2.844967, 5.50881, 26.393826], [2.844009, 5.525891, 34.581766], [2.840791, 5.54426, 42.762362], [5.638752, 2.649591, 26.399217], [5.635737, 2.685131, 34.585], [5.63401, 2.70555, 42.766386], [2.843559, 0.001558, 22.225629], [2.798587, 0.123938, 30.460191], [2.796405, 0.143794, 38.63783], [2.796564, 0.151644, 46.828841], [0.006734, 2.961998, 30.456401], [0.004677, 2.984555, 38.634595], [-0.000169, 3.008823, 46.824992]]}}, "run_times": ["r²SCAN relaxation of a strained layer in the DFT code, 4 runs (20 atoms): 37 to 131 s each on 16 vCPUs (AMD EPYC, Intel Xeon).", "r²SCAN bands and permittivity of a strained layer in the DFT code, 2 runs (20 atoms): 229 to 290 s each on 16 vCPUs (AMD EPYC, Intel Xeon).", "r²SCAN, HSE06, dielectric-dependent hybrid and spin–orbit levels of a strained layer in the DFT code, 2 runs (20 atoms): 215 to 251 s each on 16 vCPUs (AMD EPYC, Intel Xeon).", "r²SCAN relaxation of the superlattice (120 atoms): 533 s on 16 vCPUs (Intel Xeon)."]}